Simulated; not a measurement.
{"reaction": "[Cr(H₃SiO₄)(H₂O)₅]²⁺ ⇌ [Cr(H₃SiO₄)(OH)(H₂O)₄]⁺ + H⁺", "what": "Loss of a proton from Cr(III) with 1 × silicate, at a net charge of +2", "ligand": {"name": "silicate", "as_a_neutral_molecule": "H₄SiO₄", "SMILES_without_its_movable_protons,_and_with_its_donors_numbered": "[O-:1][Si]([O-:2])([O-:3])[O-:4]"}, "about": "An equilibrium in water at 25 °C and infinite dilution, of the sort that decides what wet etches, cleans and polishes dissolve and keep in solution. A complex here has one central atom, and is given in its lowest form found, with whatever number of bound waters that has. Ions and ligands are crossed to fill series, so many of these species would really precipitate, polymerise or react further, or form too slowly to be seen, and none of that is considered.", "series": ["Loss of a proton from M(III) with 1 × silicate, at a net charge of +2", "Loss of a proton from Cr(III) with 1 × L, at a net charge of +2", "Loss of a proton from Cr(III) with n × silicate, at a net charge of +3 − n", "Loss of a proton from Cr(III) with 1 × silicate, at a net charge of q"], "method": {"solvent": "There are two models of the water, both inside a continuum. The fuller one gives each solute 12 explicit outer waters, beyond any that are bound to its centre. The other has no outer waters. The continuum has no hydrogen bonds, and hydrates small or highly charged ions too weakly, so without outer waters a reaction that neutralises charge is often too favourable by many powers of ten.", "structures": "The learned potential OrbMol-v2, with a cheap continuum and corrections from DFT, searched the number of bound waters, the donors, the protons' places, the shape and the conformation. The lowest forms were then relaxed in B3LYP-D4 by PySCF, in C-PCM water with SMD's radii, with def2-SVP on H to F, def2-TZVP on heavier atoms (less the main groups' f functions), and diffuse functions on N, chalcogens and halogens. They were ranked by their free energy in ωB97M-V, the main method, less 8 kJ/mol for each bound water, which is our estimate of its gain from outer waters. The lowest was given outer waters, as were any close second and any likely form with one or two more bound waters, which may last only among outer ones. The lowest of those was then taken, by that method and the potential's vibrations, or by DFT's own where those were in doubt. It's used in every method. The model with no outer waters uses the form from which that cluster was begun, which needn't be its own lowest. Except under its clusters, a species is described below as it is with no outer waters.", "outer_waters": "The learned potential searched about 250 arrangements of the outer waters on that form, and B3LYP-D4 relaxed the whole of the likeliest cluster in which the solute keeps its protons and ligands. Its vibrations are from one-sided differences of DFT's forces, less the potential's estimate of their anharmonic error. A solute X has the chemical potential of X(H₂O)₁₂, less that of (H₂O)₁₂ at a twelfth of the liquid's concentration. One minimum so stands for the liquid's many arrangements. Bound waters may come off as it relaxes, which leaves more than 12 outer ones, and those further ones are subtracted at water's own chemical potential. The solute's conformation isn't searched again among the waters, so it may keep an inner hydrogen bond that they would really open. A free ligand, or an ion with only water's ligands, usually has the mean of two or three independent searches. Any CCSD(T) value with outer waters is ωB97M-V's, plus what CCSD(T) changes in the reaction without them, in which each proton is for this counted as H₃O⁺ less H₂O. There is none if a species has another form among the waters.", "free_energies": "All methods share the terms for nuclear motion: a rigid rotor with B3LYP-D4's unscaled harmonic vibrations, from differences of its forces, with Grimme's free-rotor entropy for modes under about 100 cm⁻¹. Small imaginary wavenumbers, which waters' nearly free turns often give, count as real. The terms include the spin's multiplicity and the symmetry number, which for a complex and its clusters is that of its donors on the nearest ideal polyhedron, halved if it's chiral and its ligand isn't. A linear complex has the whole molecule's, if that is larger. Other forms, conformers and orbital degeneracy aren't counted. Solutes are at 1 mol/L, and water is the pure liquid.", "energies": "Final energies are single points by PySCF, in the def2-TZVPD basis with density fitting, in SMD's continuum of water at 25 °C, with SMD18's radii for Br and I and at least 2 Å for each metal. Elements past Kr have def2's scalar-relativistic core potentials, and there is no other relativity, no spin–orbit coupling and no counterpoise correction. The second continuum is C-PCM, with 1.2 times the van der Waals radii (1.32 Å for H, and at least 2.4 Å for metals) and no surface tensions. The values in a vacuum are on the same structures. There most ions with two or more negative charges don't bind their last electrons, which only the basis holds in. Open shells are unrestricted. Several fillings of the centre's open shell were tried where its levels lie close.", "water": "With outer waters, a water molecule's chemical potential is the step from (H₂O)₁₂ to (H₂O)₁₃, by the means of about 16 searches of each. Without them, it's that of one molecule in the continuum, at 55.34 mol/L.", "protons": "With outer waters, the proton's chemical potential is calculated, as the step from (H₂O)₁₂ to H⁺(H₂O)₁₂. Without them it isn't calculated: its hydration free energy is −1112.5 kJ/mol, which Tissandier and colleagues derived from measurements (as given by Kelly, Cramer and Truhlar, J. Phys. Chem. B 111, 408).", "properties": "Charges, spins and Wiberg's bond orders are of ωB97M-V's orbitals in SMD, in intrinsic atomic orbitals that are built on the free atoms' Hartree–Fock orbitals. The frontier levels are that calculation's too, where the lowest empty one is often a diffuse state, and the dipole is about the centre of mass.", "tests": "Of 464 species that were searched again with twice the starts, 13 came out over 14 kJ/mol lower with outer waters, which is 2.5 powers of ten in a constant, and 13 as much higher. The largest fall was 25 kJ/mol. Of 925 searches of outer waters on ions that had several, 1 ended over 25 kJ/mol above their middle one, or the lower of two. Such a stray is left out, but wouldn't be noticed in a complex with a ligand, which nearly always has only one. In 189 reactions with no outer waters, ωB97M-V/def2-QZVPPD was 2.9 kJ/mol from the main method on average (4.2% of their free energies' mean size). In 189 reactions with no outer waters, ωB97M-V by Psi4 was 0.9 kJ/mol from the main method on average (1.3% of their free energies' mean size).", "runs": "The runs below include those on rival forms, whose warnings needn't apply to the forms that are used."}, "results": [{"model": "with 12 outer waters", "equation": "[Cr(H₃SiO₄)(H₂O)₅]²⁺ ⇌ [Cr(H₃SiO₄)(OH)(H₂O)₄]⁺ + H⁺", "known_error": "Against 183 pKa values of complexes and oxoacids that were measured, or follow from measured constants, ωB97M-V's values with 12 outer waters were 1.6 powers of ten off on average (26% of their mean size), with a mean error of −0.3. The other methods' average misses were: PBE0-D3(BJ) 2.2, r²SCAN-D4 2.6, CCSD(T) 2.1 (on 81). Between like-charged cases that differ only in the ion or the ligand, the 1548 changes were off by 55% of their measured mean size, and 90% of the 1221 of a power of ten or more had the right sign. Within one oxidation state, the 563 changes were off by 80% of their measured mean size, and 85% of the 362 of a power of ten or more had the right sign. The check of ωB97M-V, whose marks were 2 powers of ten, 50% and 85%, was missed. For the 27 with this case's charges, the mean error was −0.4, with a standard deviation of 1.6. For the 7 with this ion, the mean error was −0.6, with a standard deviation of 1.5. For the 2 with this ligand, the mean error was +1.0.", "scatter": "Independent searches of one solute's outer waters scatter by about 6 kJ/mol, which here is a standard deviation of about 1.4 in the value.", "pKa": {"ωB97M-V": 1.3, "PBE0-D3(BJ)": 0.1, "r²SCAN-D4": -0.8}, "agreement": "The 3 methods differ in sign, and span 2.1, or 162% of ωB97M-V's value. They share the structures and the model of the water, whose errors aren't in that spread."}, {"model": "with no outer waters", "equation": "[Cr(H₃SiO₄)(H₂O)₅]²⁺ ⇌ [Cr(H₃SiO₄)(OH)(H₂O)₄]⁺ + H⁺", "known_error": "Against 184 pKa values of complexes and oxoacids that were measured, or follow from measured constants, ωB97M-V's values with no outer waters were 3.7 powers of ten off on average (61% of their mean size), with a mean error of −1.6. The other methods' average misses were: PBE0-D3(BJ) 3.7, r²SCAN-D4 3.6, LC-ωPBE-D3(BJ) 3.8, CCSD(T) 4.3 (on 98). Between like-charged cases that differ only in the ion or the ligand, the 1583 changes were off by 91% of their measured mean size, and 87% of the 1256 of a power of ten or more had the right sign. Within one oxidation state, the 564 changes were off by 118% of their measured mean size, and 85% of the 363 of a power of ten or more had the right sign. The check of ωB97M-V, whose marks were 2 powers of ten, 50% and 85%, was missed. For the 27 with this case's charges, the mean error was −3.1, with a standard deviation of 2.6. For the 7 with this ion, the mean error was −4.5, with a standard deviation of 3.0. For the 2 with this ligand, the mean error was +2.7.", "pKa": {"ωB97M-V": -2.0, "PBE0-D3(BJ)": 0.7, "r²SCAN-D4": -1.1, "LC-ωPBE-D3(BJ)": 0.9}, "agreement": "The 4 methods differ in sign, and span 2.9, or 145% of ωB97M-V's value. They share the structures and the model of the water, whose errors aren't in that spread.", "in_another_continuum": {"ωB97M-V in C-PCM": -5.4}}], "free_energy's_parts_kJ_per_mol": {"ωB97M-V energy in a vacuum": 642.5, "ωB97M-V SMD solvation": 517.2, "the protons' cited hydration": -1112.5, "B3LYP-D4 nuclear motion, with spin and symmetry": -58.4, "total with no outer waters": -11.3, "ωB97M-V change to the model with outer waters": 18.4, "total with 12 outer waters": 7.2}, "species": [{"species": "[Cr(H₃SiO₄)(H₂O)₅]²⁺", "spin": "quartet", "spins_tried": ["quartet"], "ωB97M-V_⟨S²⟩": 3.764, "coordination_number": 6, "shape": "octahedral", "opposite_each_other": ["H₂O and H₂O", "H₂O and H₂O", "H₂O and O of H₃SiO₄"], "bonds_to_the_centre": [{"donor": "O of H₃SiO₄", "B3LYP-D4_lengths_Å": [1.878], "ωB97M-V_bond_orders": [0.6]}, {"donor": "H₂O", "B3LYP-D4_lengths_Å": [2.011, 2.015, 2.021, 2.03, 2.045], "ωB97M-V_bond_orders": [0.35, 0.35, 0.33, 0.33, 0.29]}], "ωB97M-V_charges_e": {"Cr": 1.58, "H₃SiO₄": -0.48, "H₂O, on average": 0.18}, "ωB97M-V_spin_on_the_centre": 2.9, "the_ligands'_movable_protons_are_on": {"O": 3}, "most_positive_proton": {"on": "O", "ωB97M-V_charge_e": 0.449, "B3LYP-D4_bond_length_Å": 0.973}, "ωB97M-V_levels_eV": {"highest filled": -10.977, "lowest empty": -0.032}, "ωB97M-V_dipole_D": 16.01, "ωB97M-V_SMD_solvation_energy_kJ_per_mol": -933.8, "B3LYP-D4_zero_point_energy_kJ_per_mol": 461.3, "symmetry_number": 4, "searched": {"relaxations by the learned potential": 660, "constitutions ranked by DFT": 21, "forms that DFT began to relax": 5}, "B3LYP-D4_harmonic_wavenumbers_cm⁻¹": "43 89 94 118 133 142 157 158 178 182 186 196 211 220 233 242 261 272 289 330 334 345 374 378 382 395 404 421 446 460 469 494 501 545 650 675 705 729 744 766 792 804 860 864 902 908 956 1011 1575 1585 1598 1600 1618 3313 3324 3716 3717 3723 3755 3763 3792 3792 3794 3799 3802 3806", "B3LYP-D4_atoms_Å": "Cr 0.000 0.000 0.000; O 0.153 1.848 0.293; Si 0.376 2.673 1.649; O -0.903 2.261 2.615; O 0.522 4.287 1.482; O 1.798 2.120 2.279; O 1.571 -0.353 1.212; O -0.103 -2.013 -0.344; O -1.563 0.256 -1.269; O 1.211 0.136 -1.613; O -1.323 -0.160 1.505; H -0.966 2.566 3.534; H -0.254 4.820 1.250; H 2.119 2.404 3.149; H 1.476 -1.089 1.842; H 1.859 0.441 1.734; H -0.979 -2.388 -0.540; H 0.317 -2.614 0.296; H -2.442 0.029 -0.919; H -1.496 -0.161 -2.146; H 1.792 0.917 -1.641; H 1.768 -0.637 -1.809; H -1.342 0.634 2.103; H -1.256 -0.951 2.068", "its_clusters_with_outer_waters": [{"hydrogen_bonds_given_to_the_outer_waters": 10, "hydrogen_bonds_taken_from_them": 3, "ωB97M-V_charge_on_them_e": 0.76, "B3LYP-D4_bonds_to_the_centre_Å": {"O of H₃SiO₄": [1.923], "H₂O": [2.005, 2.01, 2.014, 2.029, 2.031]}, "ωB97M-V_chemical_potential_less_that_with_no_outer_waters_kJ_per_mol": -59.0}], "the_first_cluster's_B3LYP-D4_atoms_Å": "Cr 0.000 0.000 0.000; O 0.060 1.921 0.077; Si 0.553 2.838 1.304; O -0.391 2.440 2.593; O 0.505 4.444 0.984; O 2.133 2.469 1.594; O 1.575 -0.186 1.241; O -0.165 -2.022 -0.005; O -1.481 0.030 -1.351; O 1.314 0.014 -1.520; O -1.308 0.075 1.552; H -0.121 2.715 3.504; H -0.352 4.857 0.799; H 2.570 2.808 2.430; H 1.549 -0.833 2.001; H 1.997 0.653 1.535; H -0.622 -2.373 -0.826; H 0.647 -2.572 0.162; H -2.371 0.404 -1.075; H -1.624 -0.840 -1.806; H 2.016 0.711 -1.366; H 1.812 -0.842 -1.645; H -1.114 0.839 2.146; H -1.349 -0.749 2.103; O 2.631 -2.298 -1.821; H 2.589 -2.735 -0.939; H 3.571 -2.227 -2.046; O 3.165 1.875 -0.976; H 4.066 1.519 -0.990; H 2.995 2.114 -0.040; O -3.434 -4.309 -2.566; H -3.344 -5.084 -1.989; H -4.301 -3.937 -2.339; O 0.795 -2.996 -3.783; H 1.498 -2.838 -3.111; H 0.912 -3.917 -4.063; O -1.195 -2.382 2.620; H -1.083 -2.681 1.696; H -1.924 -2.900 2.994; O 2.047 -3.411 0.640; H 2.047 -3.080 1.567; H 1.942 -4.373 0.699; O -2.004 3.348 -1.044; H -1.835 3.586 -1.968; H -1.226 2.804 -0.767; O 3.082 3.398 3.888; H 2.262 3.340 4.430; H 3.722 2.818 4.327; O -3.722 1.270 -0.737; H -3.959 1.204 0.201; H -3.238 2.131 -0.826; O -1.400 -2.495 -2.261; H -0.679 -2.727 -2.900; H -2.126 -3.155 -2.368; O 0.543 3.207 5.033; H 0.420 2.557 5.744; H 0.177 4.036 5.384; O 1.498 -2.128 3.028; H 0.534 -2.306 3.132; H 1.876 -2.072 3.918"}, {"species": "[Cr(H₃SiO₄)(OH)(H₂O)₄]⁺", "spin": "quartet", "spins_tried": ["quartet"], "ωB97M-V_⟨S²⟩": 3.767, "coordination_number": 6, "shape": "octahedral", "opposite_each_other": ["H₂O and H₂O", "H₂O and O of H₃SiO₄", "H₂O and OH"], "bonds_to_the_centre": [{"donor": "O of H₃SiO₄", "B3LYP-D4_lengths_Å": [1.904], "ωB97M-V_bond_orders": [0.56]}, {"donor": "OH", "B3LYP-D4_lengths_Å": [1.893], "ωB97M-V_bond_orders": [0.61]}, {"donor": "H₂O", "B3LYP-D4_lengths_Å": [2.042, 2.047, 2.079, 2.085], "ωB97M-V_bond_orders": [0.33, 0.31, 0.26, 0.25]}], "ωB97M-V_charges_e": {"Cr": 1.54, "H₃SiO₄": -0.65, "H₂O, on average": 0.16, "OH": -0.53}, "ωB97M-V_spin_on_the_centre": 2.89, "the_ligands'_movable_protons_are_on": {"O": 3}, "most_positive_proton": {"on": "O", "ωB97M-V_charge_e": 0.443, "B3LYP-D4_bond_length_Å": 0.973}, "ωB97M-V_levels_eV": {"highest filled": -10.088, "lowest empty": 0.391}, "ωB97M-V_dipole_D": 19.15, "ωB97M-V_SMD_solvation_energy_kJ_per_mol": -416.6, "B3LYP-D4_zero_point_energy_kJ_per_mol": 425.9, "symmetry_number": 1, "searched": {"relaxations by the learned potential": 220, "constitutions ranked by DFT": 14, "forms that DFT began to relax": 9}, "B3LYP-D4_harmonic_wavenumbers_cm⁻¹": "50 60 85 100 107 120 148 154 159 164 173 177 190 218 226 232 238 272 285 321 342 353 359 384 385 396 398 424 452 459 501 529 558 656 670 678 690 695 761 791 796 845 864 923 952 982 1127 1578 1580 1586 1601 3280 3345 3726 3732 3736 3767 3794 3801 3804 3806 3813 3814", "B3LYP-D4_atoms_Å": "Cr 0.000 0.000 0.000; O -0.160 -0.847 1.698; Si -0.205 -0.076 3.106; O 1.109 0.876 3.345; O -1.590 0.853 3.014; O -0.247 -1.046 4.426; O 1.629 -1.110 -0.554; O 0.058 0.817 -1.910; O -1.166 -1.535 -0.796; O -1.651 1.150 0.345; O 1.144 1.341 0.691; H 1.353 1.264 2.464; H -1.756 1.528 3.690; H -1.022 -1.611 4.563; H 2.459 -0.842 -0.123; H 1.556 -2.072 -0.429; H -0.761 1.224 -2.242; H 0.378 0.236 -2.621; H -1.687 -1.342 -1.593; H -1.771 -1.968 -0.170; H -1.822 1.193 1.324; H -2.470 0.815 -0.060; H 1.094 2.178 0.204", "its_clusters_with_outer_waters": [{"hydrogen_bonds_given_to_the_outer_waters": 9, "hydrogen_bonds_taken_from_them": 3, "ωB97M-V_charge_on_them_e": 0.48, "B3LYP-D4_bonds_to_the_centre_Å": {"O of H₃SiO₄": [1.939], "OH": [1.939], "H₂O": [2.006, 2.032, 2.049, 2.058]}, "ωB97M-V_chemical_potential_less_that_with_no_outer_waters_kJ_per_mol": -47.7}], "the_first_cluster's_B3LYP-D4_atoms_Å": "Cr 0.000 0.000 0.000; O -0.355 -0.642 1.795; Si -0.314 0.281 3.119; O 1.149 1.001 3.313; O -1.510 1.400 2.907; O -0.550 -0.600 4.485; O 1.445 -1.376 -0.205; O 0.187 0.642 -1.937; O -1.322 -1.399 -0.729; O -1.500 1.360 0.176; O 1.257 1.341 0.618; H 1.461 1.265 2.409; H -1.546 2.198 3.495; H -1.417 -1.087 4.536; H 2.306 -1.177 -0.657; H 1.640 -1.952 0.590; H -0.670 0.597 -2.433; H 0.825 0.132 -2.503; H -1.062 -1.854 -1.571; H -1.633 -2.066 -0.085; H -1.685 1.529 1.132; H -2.373 1.097 -0.257; H 0.901 2.230 0.463; O 1.332 -2.658 4.398; H 0.937 -3.464 4.763; H 0.644 -1.963 4.512; O 1.787 -0.904 -3.460; H 2.061 -0.549 -4.319; H 2.599 -0.932 -2.898; O 2.039 -3.033 1.775; H 1.742 -2.881 2.708; H 1.701 -3.911 1.544; O -2.886 -1.946 4.305; H -2.733 -2.314 3.405; H -2.965 -2.718 4.886; O -2.060 -2.626 1.701; H -1.632 -3.493 1.760; H -1.339 -1.936 1.820; O -0.628 -2.244 -3.180; H 0.289 -1.927 -3.346; H -0.676 -3.149 -3.523; O -2.123 0.111 -3.299; H -1.776 -0.791 -3.475; H -2.302 0.503 -4.167; O 3.742 1.542 -0.296; H 2.797 1.483 0.041; H 3.760 2.322 -0.870; O -4.420 -1.509 0.597; H -4.953 -2.207 0.186; H -3.641 -1.973 0.971; O -3.719 0.631 -1.033; H -3.974 -0.187 -0.543; H -3.299 0.332 -1.868; O 3.700 -0.799 -1.547; H 3.851 0.100 -1.139; H 4.491 -1.329 -1.372; O -1.583 3.548 4.538; H -0.997 4.261 4.237; H -2.461 3.959 4.586"}], "run_times": ["a search by a learned potential (OrbMol-v2, with a cheap continuum), with single points by B3LYP-D4 in C-PCM water in PySCF (24 atoms): 203 s on 16 vCPUs (Intel Xeon).", "relaxation of the likeliest forms by B3LYP-D4 in C-PCM water, in PySCF, 2 runs (23 to 24 atoms): 626 to 1,012 s each on 16 vCPUs (AMD EPYC).", "a search by a learned potential (OrbMol-v2, with a cheap continuum), with single points and forces by B3LYP-D4 in C-PCM water in PySCF, 3 runs (23 to 27 atoms): 351 to 548 s each on 16 vCPUs (AMD EPYC).", "a search by a learned potential (OrbMol-v2, with a cheap continuum), with single points by B3LYP-D4 in C-PCM water in PySCF (3 atoms): 18 s on 8 vCPUs (AMD EPYC).", "relaxation of the likeliest forms by B3LYP-D4 in C-PCM water, in PySCF (3 atoms): 17 s on 4 vCPUs (AMD EPYC).", "vibrations by B3LYP-D4 in C-PCM water, in PySCF (3 atoms): 5 s on 4 vCPUs (AMD EPYC).", "def2-TZVPD single points in PySCF, in four functionals in SMD water, and in ωB97M-V also in C-PCM and a vacuum, 8 runs (3 to 24 atoms): 11 to 1,715 s each on 4 vCPUs (AMD EPYC, Intel Xeon).", "vibrations by B3LYP-D4 in C-PCM water, in PySCF, 2 runs (23 to 24 atoms): 936 to 1,088 s each on 16 vCPUs (AMD EPYC).", "a search of outer waters by a learned potential (OrbMol-v2, with a cheap continuum), 2 runs (59 to 60 atoms): 707 to 1,502 s each on 32 vCPUs (AMD EPYC, Intel Xeon).", "relaxation with outer waters by B3LYP-D4 in C-PCM water, in PySCF, 2 runs (59 to 60 atoms): 1,136 to 1,171 s each on 32 vCPUs (AMD EPYC).", "vibrations with outer waters by B3LYP-D4 in C-PCM water, in PySCF, 10 runs (59 to 60 atoms): 1,823 to 4,350 s each on 32 vCPUs (AMD EPYC, Intel Xeon).", "def2-TZVPD single points in PySCF, in three functionals in SMD water, 2 runs (59 to 60 atoms): 1,425 to 2,059 s each on 32 vCPUs (AMD EPYC)."]}